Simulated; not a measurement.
{"formula": "Hf2TaGe6", "space_group": "C222", "property": "optical response and colour of a metal", "method": {"name": "r²SCAN", "program": "dft", "known_error": "In our tests on 21 metals, its reflectance near 633 nm missed the measured one by 4 percentage points in the median, but by 19 to 28 in copper, TiN and AuAl₂, and in an earlier test by 38 in VN."}, "notes": ["The spectrum is that of independent particles, without local fields or spin–orbit coupling. The free electrons' damping isn't calculated, but taken as 0.1 eV. The transitions between bands are smeared by 0.1 eV, and their lifetimes, which would smooth peaks and dips, are left out.", "A reflectance is a flat surface's at normal incidence, and the colour is that of its mirror reflection in daylight. They and ε are means over polarisations. The film is free-standing and has that mean ε, and the sunlight is AM1.5G. The sphere is far smaller than the wavelength, and a value for a range is a mean over photon energy.", "The lowest plasmon is taken as the first energy at which ε₁ rises through zero with an ε₂ under 2, or under 5 if that zero is sharp. The strongest peak of energy loss can lie far higher. Over 8 eV ε₁ often grazes zero, so the plasmon can be many eV wide, and another zero could have counted. Its energy hasn't been tested against measurement."], "structure": {"cell": {"a": 5.039, "b": 8.766, "c": 6.92}, "sites": [["Hf", "4k", 0.25, 0.25, 0.6662], ["Ta", "2a", 0, 0, 0], ["Ge", "4g", 0, 0.334, 0], ["Ge", "8l", 0.244, 0.4193, 0.3295]], "relaxed_in": "r²SCAN", "starting_structure": "a calculated one from the Alexandria database"}, "values": {"unscreened_plasma_energy_of_free_electrons_eV": 4.68, "least_unscreened_plasma_energy_over_polarisations_eV": 4.44, "polarisation_of_plasmon_and_onset": "none, as they are those of the mean ε", "lowest_plasmon_eV": 18.79, "interband_onset_eV": null, "reflectance_percent": {"450 nm": 59, "550 nm": 57, "633 nm": 58, "650 nm": 59}, "permittivity_at_633_nm": {"ε1": 4.5, "ε2": 31}, "interband_ε2": {"0.5 eV": 46, "0.75 eV": 31, "1 eV": 32, "1.25 eV": 29, "1.5 eV": 31, "2 eV": 30, "3 eV": 22, "5 eV": 15}, "colour_CIELAB": {"L*": 81, "a*": 1, "b*": -1, "C*": 2}, "sunlight_absorbed_by_an_opaque_piece_percent": 41, "daylight_through_a_10_nm_film_percent": 15, "width_of_hyperbolic_range_eV": 0.0, "absorption_of_a_small_sphere_in_water_um2_per_um3": {"400 to 700 nm": 9.5, "700 to 1350 nm": 3.8}, "mean_interband_ε2_from_800_to_2500_nm": 32}, "ground_state": {"method": "r²SCAN", "program": "dft", "energy_above_hull_meV_per_atom": 56, "magnetic_order": "none"}, "notes_on_the_results": {"notes": ["The free electrons' plasma energy is 4.68 eV (4.8 along a, 4.8 along b and 4.4 along c). The mean ε₁ first rises through zero at 0.86 eV, but with an ε₂ of 35 that is too damped to count as a plasmon. The lowest zero that is sharp, or has little loss, is the plasmon at 18.79 eV.", "The mean ε₂ of the transitions between bands is already over 1 at 0.3 eV, the lowest energy that is looked at, so no onset is given. A clear window, in which it stays under 1 just above the plasmon, is looked for only where the plasmon lies under 5 eV.", "At 633 nm, by axis, ε is 1.1 + 34i along a, −0.61 + 33i along b and 13 + 25i along c. Depending on the polarisation, it reflects 61% along a, 62% along b and 52% along c, a contrast of 9 points by the unrounded values.", "The absorption of a small sphere of it in water has no strong, clear peak between 0.5 and 5 eV, but rises to 34 μm² per μm³ by 5 eV. The sphere's plasmon needs ε₁ near −3.5 and a small ε₂.", "From 1.93 eV to 3.81 eV, ε₁ is negative for one polarisation and positive for another, and that is the widest of several such stretches. But to count as hyperbolic it has to be larger in size than ε₂ in both, and no such range is 0.05 eV wide. Within that stretch it comes nearest at 2.73 eV, where ε is −1.8 + 25i along a, −3.7 + 24i along b and 5.1 + 31i along c."]}, "run_times": {"this_property": ["r²SCAN single point with independent-particle optics (9 atoms, 400 k-points, 200-point k-mesh for the optics, 137 bands, k·p interpolation between the k-points): 98 s on 4 vCPUs (AMD EPYC)."]}}